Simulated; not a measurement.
{"formula": "Rb4CdU3O12", "space_group": "Im-3m", "property": "band gap", "method": {"name": "HSE06, without phonons or spin–orbit coupling, but for the values that name the coupling", "program": "dft", "known_error": "In our three tests on gaps that end in an empty f level, HSE06 without spin–orbit coupling lay 0 to 1.1 eV above the measured optical gap."}, "notes": ["Whether the gap is direct is left open, since the calculated cell is nearly 4 copies of a smaller one, whose bands it folds together.", "The change that spin–orbit coupling makes to the gap is from HSE06 made self-consistent with it."], "values": {"band_gap_eV": 3.81, "gap_type": null, "least_direct_gap_eV": null, "band_gap_with_spin_orbit_eV": 3.22}, "structure": {"cell": {"a": 8.643}, "sites": [["Rb", "8c", 0.25, 0.25, 0.25], ["Cd", "2a", 0, 0, 0], ["U", "6b", 0, 0.5, 0.5], ["O", "12d", 0.25, 0, 0.5], ["O", "12e", 0.2736, 0, 0]], "relaxed_in": "r²SCAN", "starting_structure": "a calculated one from the Alexandria database"}, "ground_state": {"method": "r²SCAN", "program": "dft", "energy_above_hull_meV_per_atom": 0, "band_gap_eV": 2.19, "band_gap_with_spin_orbit_eV": 1.81, "magnetic_order": "none"}, "run_times": {"this_property": ["HSE06 single point with band energies, 2 runs (20 atoms, 3×3×3 k-mesh): 47 s (bands at 2 k-points) and 57 s (bands at 3 k-points) on 16 vCPUs (Intel Xeon).", "HSE06+SOC single point with band energies (20 atoms, 3×3×3 k-mesh, bands at 2 k-points): 3.5 min on 32 vCPUs (Intel Xeon).", "Together these used 2.3 vCPU-hours."]}}